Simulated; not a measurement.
{"material": "amorphous Hf₆₄Al₃₆ oxide", "nominal_atomic_percent": {"Al": 12.77, "Hf": 22.7, "O": 64.54}, "how_its_cells_were_made": "The learned potential PET-MAD-S 1.6 cooled 6 melts of about 100 atoms (starting temperature 4200 to 4500 K) at 91 to 98 K/ps, with its pressure corrected to DFT's, to 45% of their starting temperature, and then to 300 K in a few ps. VASP, in r²SCAN+rVV10 without spin, then relaxed each glass's atoms and volume at 0 K. Springs kept the hot anions from pairing. So fast a quench leaves more disorder than a real glass has, and the composition may really crystallise or unmix.", "cell": "Number 1 of 6. One cell's values scatter about the glass's.", "atoms_in_the_cell": {"Al": 12, "Hf": 22, "O": 62}, "structure": {"method": "A learned potential's quench, last relaxed in r²SCAN+rVV10 by our DFT code.", "cubic_cell_side_angstrom": 10.477, "positions_angstrom": {"Al": [[6.29, 2.74, 6.78], [4.8, 8.98, 6.37], [1.2, 1.01, 3.8], [8.28, 5.81, 3.48], [6.05, 0.89, 4.56], [9.42, 9.47, 1.25], [7.77, 5.12, 7.62], [8.66, 1.73, 2.8], [7.06, 0.79, 8.46], [0.4, 3.52, 2.96], [7.65, 6.02, 0.08], [10.07, 3.02, 7.96]], "Hf": [[9.3, 1.15, 5.71], [6.12, 4.32, 2.11], [9.89, 9.63, 8.82], [1.81, 8.81, 1.39], [2.94, 8.49, 8.67], [3.71, 1.7, 2.2], [6.49, 0.4, 1.11], [4.88, 7.46, 1.5], [1.12, 1.7, 0.45], [5.55, 5.99, 5.32], [2.85, 6.91, 4.12], [0.23, 6.35, 9.17], [6.67, 8.35, 9.06], [0.05, 8.47, 3.97], [2.73, 4.89, 7.72], [8.5, 7.88, 6.31], [3.41, 3.11, 4.97], [2.71, 5.0, 0.96], [8.57, 3.19, 0.02], [0.01, 4.89, 5.51], [1.95, 0.77, 7.21], [4.1, 2.38, 9.41]], "O": [[7.95, 1.4, 9.9], [9.42, 9.47, 5.42], [6.93, 4.37, 0.1], [1.52, 3.86, 4.56], [8.79, 7.31, 4.27], [6.1, 10.2, 9.64], [0.94, 6.72, 4.91], [2.78, 6.96, 1.97], [3.0, 1.3, 4.18], [1.22, 4.8, 2.1], [7.66, 1.61, 6.94], [4.27, 3.55, 3.07], [7.76, 1.31, 4.33], [1.59, 2.16, 2.44], [9.39, 5.53, 10.37], [4.85, 6.57, 3.44], [7.96, 9.56, 7.83], [8.85, 5.79, 6.38], [5.43, 0.9, 2.91], [2.38, 1.35, 9.2], [2.42, 6.86, 7.77], [2.88, 2.98, 0.59], [1.32, 9.6, 8.19], [0.4, 10.19, 2.87], [7.37, 2.66, 1.93], [2.12, 8.65, 3.59], [10.08, 1.98, 3.91], [1.08, 7.93, 10.07], [7.54, 5.93, 1.91], [6.27, 7.18, 0.09], [2.75, 2.76, 6.93], [9.85, 3.07, 6.21], [4.95, 8.24, 8.05], [3.72, 5.08, 5.77], [9.84, 2.61, 1.56], [1.88, 5.3, 9.7], [4.04, 7.66, 5.51], [4.13, 4.25, 8.89], [10.28, 8.07, 1.99], [7.63, 6.51, 8.67], [0.08, 2.88, 9.66], [6.79, 4.96, 4.06], [9.56, 4.62, 3.72], [0.16, 10.35, 0.22], [5.33, 2.34, 5.38], [10.2, 1.07, 7.78], [0.64, 4.73, 7.59], [6.36, 4.51, 6.78], [8.52, 3.77, 8.44], [6.59, 7.4, 6.21], [5.62, 1.9, 8.19], [0.92, 0.6, 5.51], [3.58, 8.4, 0.13], [9.91, 7.79, 7.85], [5.89, 10.01, 5.58], [8.59, 8.82, 10.28], [5.84, 9.14, 1.77], [5.1, 1.86, 0.6], [8.34, 0.15, 1.97], [3.47, 9.97, 7.09], [4.71, 5.36, 1.1], [2.65, 0.19, 1.27]]}}, "density": {"method": "The volume that VASP's r²SCAN+rVV10 gave after the learned potential's quench.", "known_error": "It was 4% from the measured density (root mean square) in 45 oxide glasses and dense films.", "g_per_cm3": 7.57}, "thermal_conductivity": {"method": "Calculated by the harmonic theory of Allen and Feldman, in r²SCAN+rVV10 without spin, by our plane-wave PAW DFT code. That relaxed the cell's atoms again at its volume, to 0.003 eV/Å, and found its force constants by perturbation theory, at 500 eV and Γ. They were interpolated to 4×4×4 wavevectors, with the long-ranged forces of the Born charges. A mode's diffusivity sums its couplings to the others by the heat flux, and we gave that sum's delta function a Gaussian's standard deviation of 1.3 meV, which is four spacings of the lower half of the modes. The modes have Bose–Einstein statistics, and the structure is frozen at every temperature. Anharmonicity, the long free paths of sound waves, any electrons' heat and a film's interfaces are left out.", "known_error": "It usually reads low, and it failed its check on films. For about 55 bulk oxide glasses at room temperature, it gave a median 0.8 of the measured value, and 0.65 to 1.1 for eight in ten. About a quarter of those were measured as diffusivities, which we multiplied by our own heat capacities. For 19 oxide and nitride films the median was 0.8 too, but that range was 0.5 to 1.6, and it predicted the changes between one laboratory's films no better than assuming none. In–Zn and In–Ga–Zn oxides read 0.45 to 0.75, and no oxide of Hf or Zr could be checked. Other temperatures are nearly unchecked, and the cold values can be much lower still, as Si₃N₄'s was at 100 K.", "at_300_k_w_per_m_k": 0.849, "along_x_y_and_z_at_300_k_w_per_m_k": [0.835, 0.851, 0.861], "by_temperature_w_per_m_k": {"100 K": 0.388, "150 K": 0.553, "200 K": 0.681, "250 K": 0.777, "300 K": 0.849, "400 K": 0.941, "500 K": 0.994, "600 K": 1.03}}, "dielectric_response": {"method": "Perturbation theory in r²SCAN+rVV10 by our DFT code, on a shifted 2×2×2 mesh, with the ions' part from the harmonic modes at Γ. One soft mode can dominate that part in a cell.", "known_error": "These weren't themselves checked against measurements. In 356 oxide cells both constants were a median 2% above those of a method in VASP, whose static constant erred by about 25% against measured oxides. That one was 1.6 to 1.8 times too high for five of nine films with much La or Zr, and only 0.4 to 0.6 of the four highest measured constants, those of Nb₂O₅, SrTa₂O₆, LaLuO₃ and a bismuth borate.", "electronic_dielectric_constant": 3.86, "static_dielectric_constant": 16.3, "mean_born_charges_e": {"Al": 3.01, "Hf": 4.82, "O": -2.29}}, "run_times": ["r²SCAN+rVV10 relaxation, perturbation theory with a field and Allen–Feldman sums in our DFT code (96 atoms): 628 s on 16 vCPUs (AMD EPYC)."]}